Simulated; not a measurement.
{"formula": "LiV(HPO4)2", "space_group": "P2_12_12", "property": "effective masses", "method": {"name": "r²SCAN+U without spin–orbit coupling or phonons, as the bare bands' conductivity masses, averaged over each edge's carriers at 300 K", "program": "The DFT code and BoltzTraP2 26.3.1"}, "notes": ["A carrier's mass is the harmonic mean over directions.", "The distance to the next band is the least at one k-point, among the states within 0.1 eV of the edge.", "A density-of-states mass is that of one band with both spins which would hold as many carriers.", "The moments are held in their order, which a real crystal may have lost at 300 K. Another order, even of nearly the same energy, can halve or double a heavy mass.", "Values are capped at 50 mₑ. A heavier mass is only rough, and the interpolation's noise can make it far too light.", "These masses can depend strongly on the U, and with the same U two codes differed by a quarter in one of our tests. Real carriers in such a crystal may hop as small polarons, which are left out.", "The remaining notes are on the crystal's structure and ground state.", "In our tests on oxides, the gap in r²SCAN with a U missed measured ones by 0.5 eV on average, and was about as often too wide as too narrow.", "r²SCAN+U can choose the wrong magnetic order, or give one to a crystal that really has none."], "caution": "Some of these results are doubtful; see the notes after them.", "values": {"electron_mass_mₑ": 3.9, "electron_masses_by_direction_mₑ": {"along c": 1.3, "along a": "over 50", "along b": "over 50"}, "electron_density_of_states_mass_mₑ": 7.9, "effective_density_of_conduction_states_at_300_K_per_cm3": 5.6e+20, "conduction_bottom_at": "Γ", "distance_to_the_next_conduction_band_of_its_spin_eV": 0.0, "distance_to_the_conduction_bottom_of_the_other_spin_eV": 1.3, "hole_mass_mₑ": 3.3, "hole_masses_by_direction_mₑ": {"along c": 2.2, "along b": 4.1, "along a": 4.8}, "hole_density_of_states_mass_mₑ": 2.0, "effective_density_of_valence_states_at_300_K_per_cm3": 7.2e+19, "valence_top_at": "Γ", "distance_to_the_next_valence_band_of_its_spin_eV": 0.13, "distance_to_the_valence_top_of_the_other_spin_eV": 1.62}, "structure": {"cell": {"a": 6.825, "b": 7.701, "c": 5.349}, "sites": [["Li", "2a", 0, 0, 0.0708], ["V", "2b", 0, 0.5, 0.757], ["H", "4c", 0.0055, 0.204, 0.4367], ["P", "4c", 0.2207, 0.65, 0.2614], ["O", "4c", 0.0489, 0.7885, 0.2641], ["O", "4c", 0.0786, 0.2391, 0.733], ["O", "4c", 0.1987, 0.5393, 0.4949], ["O", "4c", 0.2057, 0.5451, 0.0196]], "relaxed_in": "r²SCAN+U (U = 1 eV on V)", "starting_structure": "a calculated one from the Materials Project"}, "ground_state": {"method": "r²SCAN+U", "program": "dft", "energy_above_hull_meV_per_atom": 4, "magnetic_order": "ferromagnetic", "kind_of_order_is_decided_in_this_method": false}, "notes_on_the_results": {"notes": ["Electrons, whose edge lies at Γ: 1.34 mₑ along c, 98 along a and 120 along b, with a harmonic mean of 3.92. Their density-of-states mass, that of one band with both spins which would hold as many carriers as all their valleys do, is 7.92 mₑ. At the edge's own wavevector, the next band of its spin lies 0.04 eV higher. Among the states within 0.1 eV of the edge, that vertical distance falls to zero. The other spin's edge lies about 1.30 eV higher.", "The gap of these bands, 1.43 eV, is well under HSE06's, 3.09, but HSE06 can overstate the gaps of such compounds, so either may be the nearer.", "The remaining notes are on the crystal's structure and ground state.", "The magnetic order is undecided, since the lowest states are too close to rank with confidence.", "The gap depends on the order: in r²SCAN+U and on the same k-points, another state, with opposed spins and no net moment, has a gap that is 0.34 eV wider."], "on_the_method": {"known_error": "We have no test on magnets or on bands as narrow as its electrons' and holes', whose masses depend strongly on the functional and the U, and whose real carriers often hop as small polarons."}}, "run_times": {"this_property": ["r²SCAN+U single point with band energies, 5 runs (28 atoms, 192 k-points, spin-polarised): from 29 s (bands at 45 k-points) to 2.3 min (bands at 320 k-points) on 16 vCPUs, summing to 6.6 min.", "BoltzTraP2, band interpolation and Boltzmann transport (28 atoms, 6 bands, 399 irreducible k-points): 5 s on 4 vCPUs (AMD EPYC).", "Together these used 1.8 vCPU-hours."]}}